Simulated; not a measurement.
{"formula": "C18H42B20", "space_group": "P-1", "property": "effective masses", "method": {"name": "r²SCAN+rVV10 without spin–orbit coupling or phonons, as the bare bands' conductivity masses, averaged over each edge's carriers at 300 K", "program": "The DFT code and BoltzTraP2 26.3.1"}, "notes": ["A carrier's mass is the harmonic mean over directions.", "The distance to the next band is the least at one k-point, among the states within 0.1 eV of the edge.", "A density-of-states mass gives the effective density of states at 300 K, and can lie under the conductivity mass where a band isn't parabolic.", "Values are capped at 50 mₑ. A heavier mass is only rough, and the interpolation's noise can make it far too light.", "Coordinates of k are in the reciprocal axes of the conventional cell.", "The remaining notes are on the crystal's structure and ground state.", "In a crystal of molecules, the gap in r²SCAN+rVV10 was typically 35 to 45% narrower than by G₀W₀ in our tests."], "caution": "Some of these results are doubtful; see the notes after them.", "structure": {"cell": {"a": 7.067, "b": 9.966, "c": 10.715, "alpha": 80.83, "beta": 73.56, "gamma": 80.27}, "sites": [["C", "2i", 0.0097, 0.0355, 0.0557], ["C", "2i", 0.0542, 0.1809, 0.2822], ["C", "2i", 0.0809, 0.2472, 0.3835], ["C", "2i", 0.1169, 0.3042, 0.4637], ["C", "2i", 0.1659, 0.3779, 0.554], ["C", "2i", 0.3497, 0.3111, 0.6009], ["C", "2i", 0.3715, 0.548, 0.1919], ["C", "2i", 0.4015, 0.4061, 0.6807], ["C", "2i", 0.4175, 0.6499, 0.2678], ["H", "2i", 0.0267, 0.818, 0.2121], ["H", "2i", 0.0381, 0.3992, 0.1262], ["H", "2i", 0.0377, 0.3925, 0.639], ["H", "2i", 0.1579, 0.9895, 0.5658], ["H", "2i", 0.1912, 0.4814, 0.5055], ["H", "2i", 0.2192, 0.7497, 0.9908], ["H", "2i", 0.2207, 0.207, 0.9047], ["H", "2i", 0.2394, 0.5861, 0.1567], ["H", "2i", 0.2817, 0.9667, 0.3304], ["H", "2i", 0.2728, 0.43, 0.7633], ["H", "2i", 0.3078, 0.7226, 0.6929], ["H", "2i", 0.2892, 0.6755, 0.35], ["H", "2i", 0.3213, 0.2125, 0.659], ["H", "2i", 0.3383, 0.9896, 0.8017], ["H", "2i", 0.3464, 0.4503, 0.2526], ["H", "2i", 0.3675, 0.9378, 0.032], ["H", "2i", 0.4008, 0.2078, 0.1406], ["H", "2i", 0.4269, 0.5044, 0.62], ["H", "2i", 0.4433, 0.7466, 0.2048], ["H", "2i", 0.475, 0.2894, 0.5162], ["H", "2i", 0.496, 0.5272, 0.1065], ["B", "2i", 0.0288, 0.9377, 0.2004], ["B", "2i", 0.0341, 0.2795, 0.1379], ["B", "2i", 0.0831, 0.9541, 0.6769], ["B", "2i", 0.1169, 0.8032, 0.9222], ["B", "2i", 0.1459, 0.1708, 0.0157], ["B", "2i", 0.173, 0.7937, 0.753], ["B", "2i", 0.1804, 0.0196, 0.2608], ["B", "2i", 0.189, 0.9473, 0.8084], ["B", "2i", 0.2351, 0.0103, 0.0917], ["B", "2i", 0.2528, 0.164, 0.1462]], "relaxed_in": "r²SCAN+rVV10", "starting_structure": "a measured one from the Crystallography Open Database"}, "values": {"electron_mass_mₑ": 13, "electron_masses_by_direction_mₑ": {"at 9° from [011]": 5.4, "at 21° from [1−11]": 47, "at 21° from the normal to the bc plane": 47}, "electron_density_of_states_mass_mₑ": 9.9, "effective_density_of_conduction_states_at_300_K_per_cm3": 7.8e+20, "conduction_bottom_at": "zone-boundary point k = (0, 0.5, 0.5)", "distance_to_the_next_conduction_band_eV": 0.0, "hole_mass_mₑ": 3.6, "hole_masses_by_direction_mₑ": {"along [011]": 1.2, "at 7° from [01−1]": "over 50", "at 6° from the normal to the bc plane": "over 50"}, "hole_density_of_states_mass_mₑ": 8.1, "effective_density_of_valence_states_at_300_K_per_cm3": 5.8e+20, "valence_top_at": "zone-boundary point k = (0.5, 0.5, 0.5)", "distance_to_the_next_valence_band_eV": 0.01}, "ground_state": {"method": "r²SCAN+rVV10", "program": "dft", "energy_above_hull_meV_per_atom": 125, "magnetic_order": "none"}, "notes_on_the_results": {"notes": ["The valence band comes within 0.02 eV of its top at the zone-boundary point k = (0, 0.5, 0.5) too.", "Holes, whose edge lies at the zone-boundary point k = (0.5, 0.5, 0.5): 1.22 mₑ along [011], 68 at 7° from [01−1] and 260 at 6° from the normal to the bc plane, with a harmonic mean of 3.57. Their band comes within 0.02 eV of that edge at the zone-boundary point k = (0, 0.5, 0.5), where the gap counts as direct. Their density-of-states mass, with all bands and valleys, is 8.12 mₑ. At the edge's own wavevector, the next band lies 0.18 eV lower. Among the states within 0.1 eV of the edge, that vertical distance falls to about 0.01 eV.", "The interpolation failed our checks on a uniform k-mesh of 90 points, so these masses are from one of 240, with any finer points near the band edges.", "A check of the slopes at some points suggests that the interpolation makes the electrons about 9% too heavy.", "The remaining notes are on the crystal's structure and ground state.", "Its volume ends 5% smaller than in the measured structure from which it began. The calculation leaves out thermal and zero-point expansion."], "on_the_method": {"known_error": "We have no test on crystals of molecules or on bands as narrow as its electrons' and holes', whose masses depend strongly on the functional, and whose real carriers often hop as small polarons."}}, "run_times": {"this_property": ["r²SCAN+rVV10 single point with band energies, 10 runs (80 atoms, 18 k-points): from 34 s (bands at 46 k-points) to 2.5 min (bands at 794 k-points) on 16 vCPUs (Intel Xeon), summing to 14 min.", "BoltzTraP2, band interpolation and Boltzmann transport, 2 runs (80 atoms, 7 bands): 5 s (567 irreducible k-points) and 23 s (1,651 irreducible k-points) on 4 vCPUs (AMD EPYC).", "Together these used 3.8 vCPU-hours."]}}